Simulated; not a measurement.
{"reaction": "[Al(H₂O)₆]³⁺ + C₇H₃NO₄²⁻ ⇌ [Al(C₇H₃NO₄)(H₂O)₃]⁺ + 3 H₂O", "what": "Binding of C₇H₃NO₄²⁻, to give Al(III) with 1 × dipicolinate, at a net charge of +1", "ligand": {"name": "dipicolinate", "as_a_neutral_molecule": "C₇H₅NO₄", "SMILES_without_its_movable_protons,_and_with_its_donors_numbered": "[n:1]1c(C([O-:4])=[O:5])cccc1C([O-:2])=[O:3]"}, "about": "An equilibrium in water at 25 °C and infinite dilution, of the sort that decides what wet etches, cleans and polishes dissolve and keep in solution. A complex here has one central atom, and is given in its lowest form found, with whatever number of bound waters that has. Ions and ligands are crossed to fill series, so many of these species would really precipitate, polymerise or react further, or form too slowly to be seen, and none of that is considered.", "series": ["Binding of C₇H₃NO₄²⁻, to give M(III) with 1 × dipicolinate, at a net charge of +1", "Binding of L, with a charge of −2, to give Al(III) with 1 × L, at a net charge of +1", "Binding of C₇H₃NO₄²⁻, to give Al(III) with n × dipicolinate, at a net charge of +3 − 2n"], "method": {"solvent": "There are two models of the water, both inside a continuum. The fuller one gives each solute 12 explicit outer waters, beyond any that are bound to its centre. The other has no outer waters. The continuum has no hydrogen bonds, and hydrates small or highly charged ions too weakly, so without outer waters a reaction that neutralises charge is often too favourable by many powers of ten.", "structures": "The learned potential OrbMol-v2, with a cheap continuum and corrections from DFT, searched the number of bound waters, the donors, the protons' places, the shape and the conformation. The lowest forms were then relaxed in B3LYP-D4 by PySCF, in C-PCM water with SMD's radii, with def2-SVP on H to F, def2-TZVP on heavier atoms (less the main groups' f functions), and diffuse functions on N, chalcogens and halogens. They were ranked by their free energy in ωB97M-V, the main method, less 8 kJ/mol for each bound water, which is our estimate of its gain from outer waters. The lowest was given outer waters, as were any close second and any likely form with one or two more bound waters, which may last only among outer ones. The lowest of those was then taken, by that method and the potential's vibrations, or by DFT's own where those were in doubt. It's used in every method. The model with no outer waters uses the form from which that cluster was begun, which needn't be its own lowest. Except under its clusters, a species is described below as it is with no outer waters.", "outer_waters": "The learned potential searched about 250 arrangements of the outer waters on that form, and B3LYP-D4 relaxed the whole of the likeliest cluster in which the solute keeps its protons and ligands. Its vibrations are from one-sided differences of DFT's forces, less the potential's estimate of their anharmonic error. A solute X has the chemical potential of X(H₂O)₁₂, less that of (H₂O)₁₂ at a twelfth of the liquid's concentration. One minimum so stands for the liquid's many arrangements. Bound waters may come off as it relaxes, which leaves more than 12 outer ones, and those further ones are subtracted at water's own chemical potential. The solute's conformation isn't searched again among the waters, so it may keep an inner hydrogen bond that they would really open. A free ligand, or an ion with only water's ligands, usually has the mean of two or three independent searches. Any CCSD(T) value with outer waters is ωB97M-V's, plus what CCSD(T) changes in the reaction without them, in which each proton is for this counted as H₃O⁺ less H₂O. There is none if a species has another form among the waters.", "free_energies": "All methods share the terms for nuclear motion: a rigid rotor with B3LYP-D4's unscaled harmonic vibrations, from differences of its forces, with Grimme's free-rotor entropy for modes under about 100 cm⁻¹. Small imaginary wavenumbers, which waters' nearly free turns often give, count as real. The terms include the spin's multiplicity and the symmetry number, which for a complex and its clusters is that of its donors on the nearest ideal polyhedron, halved if it's chiral and its ligand isn't. A linear complex has the whole molecule's, if that is larger. Other forms, conformers and orbital degeneracy aren't counted. Solutes are at 1 mol/L, and water is the pure liquid.", "energies": "Final energies are single points by PySCF, in the def2-TZVPD basis with density fitting, in SMD's continuum of water at 25 °C, with SMD18's radii for Br and I and at least 2 Å for each metal. Elements past Kr have def2's scalar-relativistic core potentials, and there is no other relativity, no spin–orbit coupling and no counterpoise correction. The second continuum is C-PCM, with 1.2 times the van der Waals radii (1.32 Å for H, and at least 2.4 Å for metals) and no surface tensions. The values in a vacuum are on the same structures. There most ions with two or more negative charges don't bind their last electrons, which only the basis holds in. CCSD(T) is a composite estimate of its basis limit in a vacuum, with ωB97M-V's solvation energy added: Hartree–Fock in quadruple zeta, MP2's correlation extrapolated from triple and quadruple zeta (both by PySCF), and Psi4's DLPNO-CCSD(T) less its local MP2 in triple zeta, with its normal cut-offs, but for a tight one on pairs and looser ones on triples. The bases are jun-cc-pV(n+d)Z for H, B to F and Al to Cl, cc-pwCVnZ for the d block, and aug-cc-pwCVnZ less its highest diffuse shell for the heavier p block, with core potentials from Cu on. The d block's outer cores and the heavier p block's d shells are correlated, and other cores are frozen. On 14 small reactions of ours, the local approximation was 0.014 eV (0.6% of their mean size) from canonical CCSD(T) on average, and at most 0.04 eV (3%), and bound every complex a little too weakly.", "water": "With outer waters, a water molecule's chemical potential is the step from (H₂O)₁₂ to (H₂O)₁₃, by the means of about 16 searches of each. Without them, it's that of one molecule in the continuum, at 55.34 mol/L.", "properties": "Charges, spins and Wiberg's bond orders are of ωB97M-V's orbitals in SMD, in intrinsic atomic orbitals that are built on the free atoms' Hartree–Fock orbitals. The frontier levels are that calculation's too, where the lowest empty one is often a diffuse state, and the dipole is about the centre of mass.", "tests": "Of 464 species that were searched again with twice the starts, 13 came out over 14 kJ/mol lower with outer waters, which is 2.5 powers of ten in a constant, and 13 as much higher. The largest fall was 25 kJ/mol. Of 925 searches of outer waters on ions that had several, 1 ended over 25 kJ/mol above their middle one, or the lower of two. Such a stray is left out, but wouldn't be noticed in a complex with a ligand, which nearly always has only one. In 189 reactions with no outer waters, ωB97M-V/def2-QZVPPD was 2.9 kJ/mol from the main method on average (4.2% of their free energies' mean size). In 189 reactions with no outer waters, ωB97M-V by Psi4 was 0.9 kJ/mol from the main method on average (1.3% of their free energies' mean size).", "runs": "The runs below include those on rival forms, whose warnings needn't apply to the forms that are used."}, "doubts": ["Some of these results are doubtful; see the notes after them."], "results": [{"model": "with 12 outer waters", "equation": "[Al(H₂O)₆]³⁺ + C₇H₃NO₄²⁻ ⇌ [Al(C₇H₃NO₄)(H₂O)₃]⁺ + 3 H₂O", "known_error": "Against 553 binding constants that were measured, or follow from measured constants, ωB97M-V's values with 12 outer waters were 2.5 powers of ten off on average (50% of their mean size), with a mean error of +1.8. The other methods' average misses were: PBE0-D3(BJ) 3.3, r²SCAN-D4 2.9, CCSD(T) 2.5 (on 131). Between like-charged cases that differ only in the ion or the ligand, the 2741 changes were off by 67% of their measured mean size, and 92% of the 1754 of a power of ten or more had the right sign. Within one oxidation state, the 2708 changes were off by 67% of their measured mean size, and 92% of the 1736 of a power of ten or more had the right sign. The check of ωB97M-V, whose marks were 2 powers of ten, 50% and 85%, was missed. For the 80 with a ligand that we class, like this one, as binding by three or more donors, the mean error was +6.2, with a standard deviation of 4.0. For the 22 with this case's charges, the mean error was +1.6, with a standard deviation of 1.7. For the 10 with this ion, the mean error was +3.8, with a standard deviation of 4.7. For the 3 with this ligand, the mean error was +4.0.", "scatter": "Independent searches of one solute's outer waters scatter by about 6 kJ/mol, which here is a standard deviation of about 1.3 in the value.", "log₁₀ K of binding": {"ωB97M-V": 11.4, "PBE0-D3(BJ)": 14.6, "r²SCAN-D4": 12.3, "CCSD(T)": 12.6}, "agreement": "The 4 methods agree in sign, and span 3.2, or 28% of ωB97M-V's value. They share the structures and the model of the water, whose errors aren't in that spread."}, {"model": "with no outer waters", "equation": "[Al(H₂O)₆]³⁺ + C₇H₃NO₄²⁻ ⇌ [Al(C₇H₃NO₄)(H₂O)₃]⁺ + 3 H₂O", "known_error": "Against 553 binding constants that were measured, or follow from measured constants, ωB97M-V's values with no outer waters were 9.3 powers of ten off on average (185% of their mean size), with a mean error of +9.3. The other methods' average misses were: PBE0-D3(BJ) 10.0, r²SCAN-D4 10.1, LC-ωPBE-D3(BJ) 10.4, CCSD(T) 9.1 (on 188). Between like-charged cases that differ only in the ion or the ligand, the 2741 changes were off by 121% of their measured mean size, and 93% of the 1754 of a power of ten or more had the right sign. Within one oxidation state, the 2708 changes were off by 120% of their measured mean size, and 93% of the 1736 of a power of ten or more had the right sign. The check of ωB97M-V, whose marks were 2 powers of ten, 50% and 85%, was missed. For the 80 with a ligand that we class, like this one, as binding by three or more donors, the mean error was +16.8, with a standard deviation of 9.9. For the 22 with this case's charges, the mean error was +14.4, with a standard deviation of 6.3. For the 10 with this ion, the mean error was +20.4, with a standard deviation of 11.9. For the 3 with this ligand, the mean error was +11.6.", "log₁₀ K of binding": {"ωB97M-V": 28.0, "PBE0-D3(BJ)": 29.1, "r²SCAN-D4": 27.8, "LC-ωPBE-D3(BJ)": 30.0, "CCSD(T)": 29.2}, "agreement": "The 5 methods agree in sign, and span 2.2, or 8% of ωB97M-V's value. They share the structures and the model of the water, whose errors aren't in that spread.", "in_another_continuum": {"ωB97M-V in C-PCM": 41.0}}], "free_energy's_parts_kJ_per_mol": {"ωB97M-V energy in a vacuum": -2398.0, "ωB97M-V SMD solvation": 2277.8, "B3LYP-D4 nuclear motion, with spin and symmetry": -39.7, "total with no outer waters": -159.9, "ωB97M-V change to the model with outer waters": 94.7, "total with 12 outer waters": -65.2}, "species": [{"species": "[Al(H₂O)₆]³⁺", "spin": "singlet", "coordination_number": 6, "shape": "octahedral", "bonds_to_the_centre": [{"donor": "H₂O", "B3LYP-D4_lengths_Å": [1.901, 1.901, 1.902, 1.902, 1.902, 1.903], "ωB97M-V_bond_orders": [0.38, 0.38, 0.38, 0.38, 0.37, 0.38]}], "ωB97M-V_charges_e": {"Al": 1.6, "H₂O, on average": 0.23}, "most_positive_proton": {"on": "O", "ωB97M-V_charge_e": 0.462, "B3LYP-D4_bond_length_Å": 0.973}, "ωB97M-V_levels_eV": {"highest filled": -13.354, "lowest empty": 0.156}, "ωB97M-V_dipole_D": 2.11, "ωB97M-V_SMD_solvation_energy_kJ_per_mol": -1971.8, "CCSD_T1_diagnostic": 0.008, "B3LYP-D4_zero_point_energy_kJ_per_mol": 400.5, "B3LYP-D4_symmetric_stretch_of_the_bonds_to_the_centre_cm⁻¹": 475, "symmetry_number": 24, "searched": {"relaxations by the learned potential": 264, "constitutions ranked by DFT": 7, "forms that DFT began to relax": 2}, "its_clusters_with_outer_waters": [{"hydrogen_bonds_given_to_the_outer_waters": 12, "hydrogen_bonds_taken_from_them": 1, "ωB97M-V_charge_on_them_e": 1.05, "B3LYP-D4_bonds_to_the_centre_Å": {"H₂O": [1.897, 1.899, 1.904, 1.906, 1.91, 1.936]}, "ωB97M-V_chemical_potential_less_that_with_no_outer_waters_kJ_per_mol": -100.9}, {"hydrogen_bonds_given_to_the_outer_waters": 12, "hydrogen_bonds_taken_from_them": 1, "ωB97M-V_charge_on_them_e": 1.06, "B3LYP-D4_bonds_to_the_centre_Å": {"H₂O": [1.897, 1.903, 1.908, 1.912, 1.913, 1.917]}, "ωB97M-V_chemical_potential_less_that_with_no_outer_waters_kJ_per_mol": -102.1}, {"hydrogen_bonds_given_to_the_outer_waters": 12, "hydrogen_bonds_taken_from_them": 1, "ωB97M-V_charge_on_them_e": 1.04, "B3LYP-D4_bonds_to_the_centre_Å": {"H₂O": [1.903, 1.906, 1.907, 1.907, 1.916, 1.925]}, "ωB97M-V_chemical_potential_less_that_with_no_outer_waters_kJ_per_mol": -100.4}]}, {"species": "C₇H₃NO₄²⁻", "spin": "singlet", "ωB97M-V_most_negative_donor's_charge_e": -0.77, "ωB97M-V_levels_eV": {"highest filled": -9.342, "lowest empty": 0.897}, "ωB97M-V_dipole_D": 13.99, "ωB97M-V_SMD_solvation_energy_kJ_per_mol": -827.9, "CCSD_T1_diagnostic": 0.0163, "B3LYP-D4_zero_point_energy_kJ_per_mol": 243.1, "symmetry_number": 2, "searched": {"relaxations by the learned potential": 220, "constitutions ranked by DFT": 1, "forms that DFT began to relax": 4}, "its_clusters_with_outer_waters": [{"hydrogen_bonds_given_to_the_outer_waters": 0, "hydrogen_bonds_taken_from_them": 9, "ωB97M-V_charge_on_them_e": -0.62, "ωB97M-V_chemical_potential_less_that_with_no_outer_waters_kJ_per_mol": -27.3}, {"hydrogen_bonds_given_to_the_outer_waters": 0, "hydrogen_bonds_taken_from_them": 9, "ωB97M-V_charge_on_them_e": -0.6, "ωB97M-V_chemical_potential_less_that_with_no_outer_waters_kJ_per_mol": -18.4}, {"hydrogen_bonds_given_to_the_outer_waters": 0, "hydrogen_bonds_taken_from_them": 10, "ωB97M-V_charge_on_them_e": -0.66, "ωB97M-V_chemical_potential_less_that_with_no_outer_waters_kJ_per_mol": -28.1}]}, {"species": "[Al(C₇H₃NO₄)(H₂O)₃]⁺", "spin": "singlet", "coordination_number": 6, "shape": "octahedral", "opposite_each_other": ["H₂O and H₂O", "H₂O and ring N of C₇H₃NO₄", "carboxyl O of C₇H₃NO₄ and carboxyl O of C₇H₃NO₄"], "bonds_to_the_centre": [{"donor": "carboxyl O of C₇H₃NO₄", "B3LYP-D4_lengths_Å": [1.896, 1.896], "ωB97M-V_bond_orders": [0.41, 0.41]}, {"donor": "ring N of C₇H₃NO₄", "B3LYP-D4_lengths_Å": [1.935], "ωB97M-V_bond_orders": [0.34]}, {"donor": "H₂O", "B3LYP-D4_lengths_Å": [1.891, 1.935, 1.937], "ωB97M-V_bond_orders": [0.38, 0.36, 0.36]}], "ωB97M-V_charges_e": {"Al": 1.51, "C₇H₃NO₄": -1.19, "H₂O, on average": 0.23}, "most_positive_proton": {"on": "O", "ωB97M-V_charge_e": 0.461, "B3LYP-D4_bond_length_Å": 0.972}, "ωB97M-V_levels_eV": {"highest filled": -10.393, "lowest empty": -0.156}, "ωB97M-V_dipole_D": 11.2, "ωB97M-V_SMD_solvation_energy_kJ_per_mol": -429.5, "CCSD_T1_diagnostic": 0.0136, "B3LYP-D4_zero_point_energy_kJ_per_mol": 457.2, "symmetry_number": 2, "searched": {"relaxations by the learned potential": 264, "constitutions ranked by DFT": 29, "forms that DFT began to relax": 9}, "B3LYP-D4_harmonic_wavenumbers_cm⁻¹": "66 93 96 127 150 170 177 189 199 210 230 240 254 264 266 302 303 319 360 364 379 408 428 460 488 490 504 553 579 605 702 705 710 724 744 770 784 818 840 876 936 971 1048 1056 1105 1151 1199 1213 1290 1346 1411 1466 1510 1588 1590 1602 1654 1655 1705 1715 3213 3232 3235 3729 3731 3734 3804 3804 3805", "B3LYP-D4_atoms_Å": "Al 0.000 0.000 0.000; N -1.272 -0.828 1.199; C -1.099 -0.649 2.504; C 0.126 0.214 2.757; O 0.722 0.575 1.656; O 0.484 0.516 3.891; C -1.991 -1.229 3.403; C -3.045 -1.988 2.872; C -3.194 -2.154 1.487; C -2.257 -1.537 0.660; C -2.146 -1.524 -0.855; O -2.948 -2.114 -1.571; O -1.127 -0.831 -1.278; H -1.870 -1.095 4.479; H -3.761 -2.459 3.549; H -4.011 -2.743 1.068; O 1.232 0.800 -1.192; O 1.149 -1.557 0.017; O -1.048 1.625 -0.119; H 1.236 1.753 -1.384; H 2.132 0.457 -1.326; H 1.249 -2.101 -0.782; H 2.014 -1.526 0.461; H -0.728 2.443 0.298; H -1.484 1.872 -0.953", "its_clusters_with_outer_waters": [{"hydrogen_bonds_given_to_the_outer_waters": 6, "hydrogen_bonds_taken_from_them": 3, "ωB97M-V_charge_on_them_e": 0.42, "B3LYP-D4_bonds_to_the_centre_Å": {"carboxyl O of C₇H₃NO₄": [1.926, 1.934], "ring N of C₇H₃NO₄": [1.962], "H₂O": [1.86, 1.905, 1.922]}, "ωB97M-V_chemical_potential_less_that_with_no_outer_waters_kJ_per_mol": -58.1}], "the_first_cluster's_B3LYP-D4_atoms_Å": "Al 0.000 0.000 0.000; N -1.478 -1.034 0.771; C -1.501 -1.200 2.088; C -0.313 -0.518 2.736; O 0.449 0.087 1.871; O -0.124 -0.550 3.948; C -2.542 -1.911 2.683; C -3.544 -2.421 1.844; C -3.498 -2.212 0.458; C -2.417 -1.493 -0.049; C -2.120 -1.088 -1.477; O -2.898 -1.329 -2.402; O -0.998 -0.450 -1.594; H -2.573 -2.058 3.763; H -4.374 -2.982 2.277; H -4.277 -2.592 -0.202; O 1.400 0.991 -0.718; O 1.053 -1.594 -0.211; O -1.026 1.598 0.145; H 1.226 1.783 -1.307; H 2.285 0.589 -0.978; H 1.334 -1.769 -1.159; H 1.895 -1.634 0.321; H -0.639 2.335 0.711; H -1.369 2.003 -0.702; O 2.010 -1.835 -2.698; H 1.451 -1.243 -3.249; H 2.763 -1.264 -2.427; O 3.436 -1.491 1.027; H 3.397 -0.751 1.687; H 3.874 -2.236 1.465; O 0.274 0.022 -3.958; H 0.720 0.875 -3.846; H -0.238 -0.098 -3.124; O -1.804 2.671 -2.165; H -2.403 3.455 -2.127; H -2.154 2.065 -2.865; O 0.043 3.489 1.633; H 0.581 4.035 1.002; H 0.690 3.054 2.211; O -2.586 0.902 -4.144; H -2.785 0.090 -3.628; H -1.685 0.732 -4.476; O -3.442 4.868 -2.010; H -2.951 5.702 -2.087; H -3.883 4.927 -1.147; O 3.703 -0.116 -1.341; H 3.859 -0.638 -0.524; H 4.474 0.490 -1.455; O 0.843 3.070 -2.240; H 1.221 3.111 -3.131; H -0.143 2.986 -2.347; O 5.834 1.579 -1.696; H 5.861 1.944 -2.594; H 5.793 2.359 -1.119; O 1.352 4.926 -0.273; H 1.241 4.316 -1.040; H 2.309 5.004 -0.146; O 3.014 0.673 2.608; H 2.053 0.594 2.400; H 3.311 1.462 2.131"}], "notes_on_the_results": {"doubts": ["C₇H₃NO₄²⁻: In a cluster with outer waters: It has an imaginary wavenumber of 101i cm⁻¹, which was counted as real, so it may not be a minimum."]}, "run_times": ["a search by a learned potential (OrbMol-v2, with a cheap continuum), with single points by B3LYP-D4 in C-PCM water in PySCF, 2 runs (3 to 22 atoms): 18 to 154 s each on 8 vCPUs (AMD EPYC).", "relaxation of the likeliest forms by B3LYP-D4 in C-PCM water, in PySCF, 2 runs (15 to 19 atoms): 181 to 333 s each on 8 vCPUs (AMD EPYC).", "a search by a learned potential (OrbMol-v2, with a cheap continuum), with single points and forces by B3LYP-D4 in C-PCM water in PySCF (22 atoms): 209 s on 8 vCPUs (AMD EPYC).", "relaxation of the likeliest forms by B3LYP-D4 in C-PCM water, in PySCF (3 atoms): 17 s on 4 vCPUs (AMD EPYC).", "vibrations by B3LYP-D4 in C-PCM water, in PySCF (3 atoms): 5 s on 4 vCPUs (AMD EPYC).", "def2-TZVPD single points in PySCF, in four functionals in SMD water, and in ωB97M-V also in C-PCM and a vacuum, 5 runs (3 to 19 atoms): 11 to 434 s each on 4 vCPUs (AMD EPYC).", "vibrations by B3LYP-D4 in C-PCM water, in PySCF, 3 runs (15 to 25 atoms): 166 to 1,149 s each on 16 vCPUs (AMD EPYC, Intel Xeon).", "a search of outer waters by a learned potential (OrbMol-v2, with a cheap continuum), 7 runs (51 to 61 atoms): 582 to 1,722 s each on 32 vCPUs (AMD EPYC, Intel Xeon).", "relaxation with outer waters by B3LYP-D4 in C-PCM water, in PySCF, 6 runs (51 to 55 atoms): 709 to 1,567 s each on 16 vCPUs (AMD EPYC).", "vibrations with outer waters by B3LYP-D4 in C-PCM water, in PySCF, 15 runs (51 to 61 atoms): 1,519 to 8,517 s each on 32 vCPUs (AMD EPYC, Intel Xeon).", "def2-TZVPD single points in PySCF, in three functionals in SMD water, 3 runs (55 atoms): 827 to 2,255 s each on 16 vCPUs (AMD EPYC).", "a search by a learned potential (OrbMol-v2, with a cheap continuum), with single points by B3LYP-D4 in C-PCM water in PySCF (15 atoms): 181 s on 16 vCPUs (AMD EPYC).", "def2-TZVPD single points in PySCF, in three functionals in SMD water, 4 runs (51 to 61 atoms): 611 to 1,137 s each on 32 vCPUs (AMD EPYC).", "a search by a learned potential (OrbMol-v2, with a cheap continuum), with single points and forces by B3LYP-D4 in C-PCM water in PySCF (31 atoms): 1,225 s on 16 vCPUs (AMD EPYC).", "relaxation of the likeliest forms by B3LYP-D4 in C-PCM water, in PySCF (31 atoms): 610 s on 16 vCPUs (AMD EPYC).", "def2-TZVPD single points in PySCF, in four functionals in SMD water, and in ωB97M-V also in C-PCM and a vacuum, 2 runs (25 atoms): 747 to 753 s each on 8 vCPUs (Intel Xeon).", "relaxation with outer waters by B3LYP-D4 in C-PCM water, in PySCF (61 atoms): 1,026 s on 32 vCPUs (AMD EPYC)."]}